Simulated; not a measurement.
{"formula": "Zr6In5Sn", "space_group": "Immm", "property": "Bader charges", "method": {"name": "r²SCAN, with Bader's analysis of the density", "program": "our DFT code", "known_error": "In our tests on over 100 crystals, our DFT code's and VASP's mean charges of an element differed by 0.01 e in the median, and by about 0.3 e at most, in perchlorates, where our DFT code's match a calculation with all the electrons."}, "notes": ["A Bader charge is not an oxidation state: in a salt it's usually smaller, and in an alloy it also counts how the atoms share the space.", "Our own script averages the atoms' charges, and gives any maximum of the density on a bond between two like atoms of a non-metal or metalloid to those atoms.", "Electrons between the atoms, as in an electride, count as an atom's unless the density has a maximum there.", "The values leave out spin–orbit coupling."], "structure": {"cell": {"a": 4.457, "b": 8.848, "c": 13.383}, "sites": [["Zr", "4g", 0, 0.2574, 0], ["Zr", "8l", 0, 0.2464, 0.3337], ["In", "2b", 0, 0.5, 0.5], ["In", "4i", 0, 0, 0.163], ["In", "4j", 0.5, 0, 0.3266], ["Sn", "2c", 0.5, 0.5, 0]], "relaxed_in": "r²SCAN", "starting_structure": "a calculated one from the Alexandria database"}, "values": {"mean_charges_e": {"Zr": 0.88, "In": -0.83, "Sn": -1.13}, "mean_basin_volumes_Å3": {"Zr": 18.3, "In": 25.3, "Sn": 27.6}}, "ground_state": {"method": "r²SCAN", "program": "our DFT code", "energy_above_hull_meV_per_atom": 32, "magnetic_order": "none"}, "run_times": {"this_property": ["Our DFT code, r²SCAN single point with Bader charges (12 atoms, 324 k-points): 38 s on 4 vCPUs (AMD EPYC)."]}}